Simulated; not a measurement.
{"formula": "NdSbO4", "space_group": "P2_1/c", "property": "Mössbauer parameters", "of": {"nucleus": "121Sb"}, "method": {"name": "r²SCAN", "program": "our DFT code", "known_error": "In our tests its isomer shifts missed 16 measured ones by 0.5 mm/s on average, and its quadrupole couplings missed 83 measured ones of various elements, three of them Sb's, by 10% in the median."}, "notes": ["The parameters are for atoms at rest. Velocities are for the γ ray of 37.13 keV. The coupling is eQVzz, for the ground level's tabulated quadrupole moment Q of −543 mb (Stone, IAEA, INDC(NDS)-0833, 2021).", "The isomer shift is against InSb, from the density at the nucleus by a straight line that is fitted to the measured shifts of 16 sites. In our tests that line put InSb itself at +0.47 mm/s, and not at zero. How well it ranks similar crystals hasn't been tested. Any hyperfine field from the 4f moments of Nd is left out.", "Spin–orbit coupling is left out, which can move the gradients at and beside Sb. In our tests it moved some heavy elements' by next to nothing, and Bi's in Bi₂Se₃ by over half.", "The remaining notes are on the crystal's structure and ground state.", "Nd is calculated as trivalent, with its 4f electrons held in the core, so their moment and levels are left out. Its PAW file is pslibrary's, regenerated with an added f projector that was set by agreement with VASP.", "The gap in r²SCAN is usually too narrow, but the 4f levels that are left out, above all Pr's and Tb's, can really lie inside a wide gap, and make the real one narrower still.", "The ground state's values with spin–orbit coupling are our DFT code's without it, plus the changes that VASP finds in r²SCAN, since our DFT code can't add it with our PAW files that hold 4f electrons in the core."], "caution": "The crystal's structure or ground state is in some doubt; see the notes after the results.", "structure": {"cell": {"a": 7.678, "b": 5.52, "c": 7.675, "beta": 100.36}, "sites": [["Nd", "4e", 0.1508, 0.2258, 0.3994], ["Sb", "4e", 0.3365, 0.7317, 0.1987], ["O", "4e", 0.1203, 0.5237, 0.1735], ["O", "4e", 0.1729, 0.5032, 0.6298], ["O", "4e", 0.3325, 0.6417, 0.9452], ["O", "4e", 0.4398, 0.0886, 0.7968]], "relaxed_in": "r²SCAN", "starting_structure": "a calculated one from the Materials Project"}, "values": {"sites": {"Sb": {"isomer_shift_mm_per_s": 8.09, "quadrupole_coupling_mm_per_s": -3.09, "Vzz_1e21_V_per_m2": 7.04, "asymmetry": 0.21, "Vzz_axis": "at 89° to its shortest bond (to O)"}}}, "ground_state": {"method": "r²SCAN", "program": "our DFT code", "energy_above_hull_meV_per_atom": 0, "magnetic_order_without_4f_moments": "none"}, "notes_on_the_results": {"notes": ["By Löwdin's projections, Sb's valence shell holds 0.99 s and 1.76 p electrons, of which the p orbital along the axis of Vzz holds 0.58 electrons, and the two across it 0.59 each on average. These counts move charge from anions to cations, so they compare only between sites with like neighbours, and to about 0.03 electron. In our tests an imbalance of under 0.2 electron followed the gradient poorly. In a few test crystals an s electron was worth about −19 mm/s of shift, and a p electron +1.", "The remaining notes are on the crystal's structure and ground state.", "Learned potentials relaxed some other structures of this formula and put them higher, and DFT didn't calculate them, so one may still be lower."]}, "run_times": {"this_property": ["Our DFT code, r²SCAN single point with electric field gradients (24 atoms, 120 k-points): 11 s on 16 vCPUs (AMD EPYC).", "Our DFT code, r²SCAN single point (24 atoms, 120 k-points): 18 s on 16 vCPUs (AMD EPYC).", "Together these used 7.7 vCPU-minutes."]}}